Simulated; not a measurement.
{"formula": "CaAgCl4", "space_group": "I4_1md", "property": "refractive index and optical absorption", "method": {"name": "r²SCAN+rVV10 by independent particles, moved to HSE06's gap, without excitons, local fields, phonons or spin–orbit coupling", "program": "dft", "known_error": "We have no test on magnets, and in our tests on 54 other crystals with direct gaps over 1.2 eV, it missed the refractive index measured below the gap by 3% on average."}, "notes": ["The onsets share the error of HSE06's gap. We have no test on such magnets, and in our tests on 44 magnetic insulators of 3d metals HSE06 missed the measured gap by 0.7 eV on average.", "The remaining notes are on the crystal's structure and ground state.", "Without a U, the gap in r²SCAN+rVV10 of a compound with moments on an open d shell can be several times too narrow.", "r²SCAN+rVV10 can choose the wrong magnetic order, or give one to a crystal that really has none."], "caution": "Some of these results are doubtful; see the notes after them.", "values": {"refractive_index_at_long_wavelengths": 2.19, "electronic_permittivity": 4.78, "refractive_index_at_589_nm": 3.09, "refractive_index_at_589_nm_by_polarisation": {"across c": 2.93, "along c": 3.38}, "birefringence_at_long_wavelengths": 0.043, "birefringence_at_589_nm": 0.449, "abbe_number": null, "onset_of_direct_absorption_at_1_per_μm_eV": 1.72, "onset_above_band_gap_eV": 0.39, "onset_of_direct_absorption_at_10_per_μm_eV": 1.75, "direct_absorption_at_589_nm_per_μm": 34, "efficiency_of_an_ideal_solar_cell_0.5_μm_thick_by_direct_absorption_percent": 20.6}, "structure": {"cell": {"a": 8.996, "c": 7.779}, "sites": [["Ag", "4a", 0, 0, 0], ["Ca", "4a", 0, 0, 0.4982], ["Cl", "8b", 0, 0.3039, 0.4847], ["Cl", "8b", 0, 0.3112, 0.0211]], "relaxed_in": "r²SCAN+rVV10", "starting_structure": "a calculated one from the Alexandria database"}, "ground_state": {"method": "r²SCAN+rVV10", "program": "dft", "energy_above_hull_meV_per_atom": 43, "magnetic_order": "ferromagnetic"}, "notes_on_the_results": {"notes": ["Every transition is moved up by 0.88 eV, which makes the least direct gap 1.72 eV, as in HSE06. The band gap in HSE06 is 1.33 eV, and without a phonon or the flip of a spin nothing is absorbed between the two.", "The transition across r²SCAN+rVV10's least direct gap, at Γ, is weak: its Kane energy 2|p|²/m is 0.79 eV, as a mean over polarisations (1.2 across c and 0.00 along c). That is summed over the 2 transitions within about 0.03 eV of the lowest. The first transition at that point whose mean Kane energy is 1 eV or more lies 0.74 eV higher. But absorption is strong just above that gap, so the transition across the least direct gap doesn't describe the edge.", "The polarisations' onsets lie close together: their spread, from where one reaches 1 per μm to where all do, is 0.06 eV.", "Up to 9 eV, the mean ε₂, smoothed by 0.1 eV, has 5 peaks, of which the lowest in energy and the most prominent are 8.0 at 2.1 eV, 2.2 at 3.3 eV, 2.3 at 4.0 eV and 3.7 at 8.3 eV.", "Light of 589 nm lies above the direct gap, so the index there is the real part of a complex one, which we haven't tested and which can change fast with the wavelength. The mean index doesn't rise from 656 nm to 486, where it is 2.88 and 1.63, so it has no Abbe number.", "Sunlight (AM1.5G) offers 35.3 mA/cm² above the band gap of 1.33 eV, of which a film 500 nm thick on a mirror, with no reflection at its front, absorbs 21.9 by direct transitions. With only the radiative loss of a perfect absorber with that gap, a film's efficiency would be 20.6%. That is as uncertain as the absorption near the edge.", "The shift exceeds the gap that it corrects, so the strength of the absorption near the edge is uncertain. Where that absorption is strong, the index is uncertain too, even at long wavelengths. In a magnet one shift for all transitions is crude, and those within an ion's own shell, which colour many such crystals, are missing."]}, "run_times": {"this_property": ["HSE06 single point with band energies (12 atoms, 3×3×3 k-mesh, bands at 7 k-points, spin-polarised): 56 s on 16 vCPUs (Intel Xeon).", "r²SCAN+rVV10 single point with independent-particle optics (12 atoms, 6×6×6 k-mesh, 125 bands, k·p interpolation between the k-points, spin-polarised): 64 s on 16 vCPUs (Intel Xeon).", "r²SCAN+rVV10 single point with independent-particle optics (12 atoms, 6×6×6 k-mesh, 1 k-point for the optics, 29 empty bands, spin-polarised): 42 s on 16 vCPUs (Intel Xeon).", "Together these used 43 vCPU-minutes."]}}